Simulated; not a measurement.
{"formula": "CsAl(NH2)4", "space_group": "P4/n", "property": "Seebeck coefficient against doping and temperature", "of": {"carriers": "electrons"}, "method": {"name": "Boltzmann equation at a constant relaxation time, on HSE06's bands with spin–orbit coupling, as our own script fitted them to its levels and r²SCAN's", "program": "The DFT code and BoltzTraP2 26.3.1", "known_error": "In our only tests with gaps over 1 eV in r²SCAN, on three oxides and TiCoSb, whose gaps reach 2.2 eV, it fell short of all 14 measured coefficients, typically by a third."}, "notes": ["BoltzTraP2 interpolated the bands from 109 k-points that symmetry leaves distinct, and misses further points near the edges by about 2 meV.", "Each mass is that of one parabolic band with as many electrons and the same conductivity or Seebeck coefficient.", "The values without an axis are for grains of all orientations side by side.", "While one sign of carrier conducts, the coefficient depends on how the relaxation time changes with energy, and not on its length. The second set of values has scattering in proportion to the density of states, which in doped crystals missed measurements by more, nearly always falling short, and sometimes had the wrong sign.", "The highest power factor is sought among the dopings of 10¹⁷ to 10²¹ per cm³ that give the coefficient the carriers' own sign, and leave the Fermi level within 0.5 eV of the gap.", "Doping only moves the Fermi level in the static crystal's bands, which is crude at 10²¹ per cm³. Phonon drag and polarons are left out, and whether the crystal can be so doped or so heated isn't calculated.", "The remaining notes are on the crystal's structure and ground state.", "The gap in r²SCAN+rVV10 is typically 20 to 30% too narrow, by our tests."], "caution": "Some of these results are doubtful; see the notes after them.", "values": {"net_doping_per_cm3": [1e+18, 1e+19, 1e+20, 1e+21], "seebeck_coefficient_microvolt_per_K": {"300 K": [-378, -190, -57, null], "600 K": [-468, -274, -107, null], "900 K": [-522, -325, -146, null]}, "seebeck_coefficient_with_scattering_by_density_of_states_microvolt_per_K": {"300 K": [-329, -149, -36, null], "600 K": [-420, -227, -72, null], "900 K": [-472, -276, -104, null]}, "seebeck_coefficient_by_axis_microvolt_per_K": {"a": {"300 K": [-378, -190, -57, null], "600 K": [-468, -274, -106, null], "900 K": [-522, -325, -146, null]}, "c": {"300 K": [-379, -190, -57, null], "600 K": [-469, -274, -107, null], "900 K": [-522, -326, -146, null]}}, "conductivity_over_relaxation_time_1e18_per_ohm_m_s": {"300 K": [0.068, 0.67, 6.4, null], "600 K": [0.066, 0.66, 6.3, null], "900 K": [0.064, 0.64, 6.2, null]}, "conductivity_over_relaxation_time_by_axis_1e18_per_ohm_m_s": {"a": {"300 K": [0.07, 0.69, 6.5, null], "600 K": [0.068, 0.67, 6.4, null], "900 K": [0.066, 0.65, 6.3, null]}, "c": {"300 K": [0.064, 0.64, 6.1, null], "600 K": [0.063, 0.63, 6.0, null], "900 K": [0.061, 0.61, 5.9, null]}}, "fermi_level_above_the_conduction_band_bottom_eV": {"300 K": [-0.05, 0.02, 0.18, null], "600 K": [-0.15, -0.02, 0.17, null], "900 K": [-0.28, -0.09, 0.15, null]}, "conductivity_mass_in_electron_masses": {"300 K": [0.42, 0.42, 0.44, null], "600 K": [0.43, 0.43, 0.45, null], "900 K": [0.44, 0.44, 0.46, null]}, "seebeck_mass_in_electron_masses": {"300 K": [0.41, 0.41, 0.42, null], "600 K": [0.41, 0.41, 0.42, null], "900 K": [0.42, 0.42, 0.42, null]}, "highest_power_factor_over_relaxation_time_1e10_W_per_m_K2_s": {"300 K": 2.6, "600 K": 7.3, "900 K": 13}, "doping_at_that_power_factor_per_cm3": {"300 K": 2e+19, "600 K": 7e+19, "900 K": 1e+20}, "seebeck_coefficient_at_that_power_factor_microvolt_per_K": {"300 K": -130, "600 K": -132, "900 K": -136}, "gap_of_these_bands_eV": 4.94}, "structure": {"origin_choice": 2, "cell": {"a": 7.392, "c": 5.208}, "sites": [["Cs", "2c", 0.25, 0.25, 0.2486], ["Al", "2a", 0.25, 0.75, 0], ["N", "8g", 0.0763, 0.6696, 0.2284], ["H", "8g", 0.0341, 0.4101, 0.7958], ["H", "8g", 0.0702, 0.7279, 0.4043]], "relaxed_in": "r²SCAN+rVV10", "starting_structure": "a calculated one from the Materials Project"}, "ground_state": {"method": "r²SCAN+rVV10", "program": "dft", "energy_above_hull_meV_per_atom": 0, "magnetic_order": "none"}, "notes_on_the_results": {"notes": ["The bands are r²SCAN's, corrected by a fit to HSE06's own levels at 52 k-points. Near the edges the fit misses a point that is left out of it by about 1 meV, on average.", "The bands have a gap of 4.94 eV, against a gap of 4.07 eV in r²SCAN with spin–orbit coupling.", "Within 0.3 eV of their bottom, the conduction bands have minima at Γ (one valley).", "A null Seebeck coefficient at one doping is where the Fermi level would lie over 0.5 eV beyond the gap, which wasn't calculated."]}, "run_times": {"this_property": ["r²SCAN single point (28 atoms, 45 k-points): 7 s on 4 vCPUs (AMD EPYC).", "r²SCAN single point (28 atoms, 128 k-points): 6 s on 16 vCPUs (AMD EPYC).", "r²SCAN single point with band energies, 2 runs (28 atoms, 45 k-points): 5 s (bands at 48 k-points) and 5 s (bands at 28 k-points) on 16 vCPUs (AMD EPYC).", "r²SCAN single point with band energies (28 atoms, 45 k-points, bands at 15 k-points): 9 s on 4 vCPUs (AMD EPYC).", "r²SCAN+SOC single point with band energies, 5 runs (28 atoms, 45 k-points): from 8 s (bands at 7 k-points) to 29 s (bands at 85 k-points) on 16 vCPUs (AMD EPYC), summing to 74 s.", "Gaussian-process model of a hybrid's correction to the bands, 3 runs: 1 s each on 4 vCPUs (Intel Xeon), summing to 3 s.", "HSE06+SOC single point with band energies, 2 runs (28 atoms, 16 k-points, light settings): 1.8 min (bands at 25 k-points) and 1.8 min (bands at 20 k-points) on 16 vCPUs (AMD EPYC).", "BoltzTraP2, band interpolation and Boltzmann transport (28 atoms, 10 bands, 109 irreducible k-points): 4 s on 4 vCPUs (Intel Xeon).", "BoltzTraP2, band interpolation and search for valleys (28 atoms, 10 bands, 109 irreducible k-points): 2 s on 4 vCPUs (Intel Xeon).", "Together these used 84 vCPU-minutes."]}}